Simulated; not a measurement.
{"formula": "RbRh(SeO4)2", "space_group": "R-3", "property": "effective masses", "method": {"name": "r²SCAN without spin–orbit coupling or phonons, as the bare bands' conductivity masses, averaged over each edge's carriers at 300 K", "program": "The DFT code and BoltzTraP2 26.3.1"}, "notes": ["A carrier's mass is the harmonic mean over directions.", "The distance to the next band is the least at one k-point, among the states within 0.1 eV of the edge.", "Values are capped at 50 mₑ. A heavier mass is only rough, and the interpolation's noise can make it far too light.", "Coordinates of k are in the reciprocal axes of the conventional cell.", "The remaining notes are on the crystal's structure and ground state.", "In our tests on compounds of Rh, Ir, Pd, Pt or Au with oxygen or a halogen, the gap in r²SCAN was typically 30 to 50% narrower than HSE06's, which may itself be too wide."], "caution": "Some of these results are doubtful; see the notes after them.", "values": {"electron_mass_mₑ": 4.6, "electron_masses_by_direction_mₑ": {"in the ab plane": 3.4, "along c": 16}, "electron_density_of_states_mass_mₑ": 12, "effective_density_of_conduction_states_at_300_K_per_cm3": 1.1e+21, "conduction_bottom_at": "near k = (0.21, 0.13, 1.5)", "distance_to_the_next_conduction_band_eV": 0.06, "hole_mass_mₑ": 25, "hole_masses_by_direction_mₑ": {"in the ab plane": 17, "along c": "over 50"}, "hole_density_of_states_mass_mₑ": 30, "effective_density_of_valence_states_at_300_K_per_cm3": 4.1e+21, "valence_top_at": "zone-boundary point k = (0.5, 0, 0.5)", "distance_to_the_next_valence_band_eV": 0.31}, "structure": {"cell": {"a": 4.911, "c": 26.084}, "sites": [["Rb", "3a", 0, 0, 0], ["Rh", "3b", 0, 0, 0.5], ["Se", "6c", 0, 0, 0.2328], ["O", "6c", 0, 0, 0.2949], ["O", "18f", -0.0029, 0.3454, 0.12]], "relaxed_in": "r²SCAN", "starting_structure": "a calculated one from the Alexandria database"}, "ground_state": {"method": "r²SCAN", "program": "dft", "energy_above_hull_meV_per_atom": 3, "magnetic_order": "none"}, "notes_on_the_results": {"notes": ["Holes, whose edge lies at the zone-boundary point k = (0.5, 0, 0.5): 16.8 mₑ in the ab plane and 740 along c, with a harmonic mean of 25.0. Their density-of-states mass, with all bands and valleys, is 30.1 mₑ. At the edge's own wavevector, the next band lies 0.36 eV lower. Among the states within 0.1 eV of the edge, that vertical distance falls to about 0.31 eV.", "The gap of these bands, 2.23 eV, is well under HSE06's with spin–orbit coupling, 3.86, but HSE06 can overstate the gaps of such compounds, so either may be the nearer."], "on_the_method": {"known_error": "We have no test on bands as narrow as its electrons' and holes', whose masses depend strongly on the functional, and whose real carriers often hop as small polarons."}}, "run_times": {"this_property": ["r²SCAN single point with band energies, 2 runs (12 atoms, 50 k-points): 7 s (bands at 2 k-points) and 14 s (bands at 58 k-points) on 4 vCPUs (Intel Xeon).", "r²SCAN single point with band energies, 4 runs (12 atoms, 50 k-points): from 6 s (bands at 100 k-points) to 15 s (bands at 320 k-points) on 16 vCPUs (Intel Xeon), summing to 42 s.", "BoltzTraP2, band interpolation and Boltzmann transport (12 atoms, 4 bands, 405 irreducible k-points): 6 s on 4 vCPUs (AMD EPYC).", "Together these used 13 vCPU-minutes."]}}